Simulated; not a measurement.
{"material": "amorphous SiO₂/largely crystalline HfO₂ with an oxide layer of 75% B and 25% In", "family": "dipole layers between amorphous silica and largely crystalline hafnia", "design": {"dopant": "B", "codopant": "In", "share": 25}, "added_cations_1e14_per_cm2": {"B": 5.44, "In": 1.81}, "method": "Learned potentials made this structure. NEP89 quenched the two films, and PET-MAD relaxed them, and then, with every mass set to 25 u, melted the middle of the stack at 5000 K, held it at 3200 K for 4.5 ps, cooled it to 1400 K in 9 ps and then to 100 K, and relaxed it. r²SCAN at 500 eV (PAW, Γ point, dipole correction) then relaxed it for up to 12 steps, towards 0.12 eV/Å. Atoms tagged 0 stayed where the potentials put them, and those tagged 2 moved as one body. The undoped stacks' and crystalline oxides' values were calculated beforehand in the DFT code, with the same PAW files. A threshold shift is the vacuum step of a blank, which is the same stack with a layer of HfO₂, less this stack's.", "check_against_measurements": "This method missed its check: for six elements, differences between mean shifts were 0.32 V off, where 0.25 was allowed and predicting no change gives 0.44. That supports a large change's direction, and not its size. The other quantities are unchecked. No measured shift was compared for B. No measured shift was compared for In.", "limits": "There is no silicon channel, gate metal or fixed charge, and the layer was put at the interface by hand. The potentials have no explicit long-range electrostatics. PET-MAD's energies favour large dipoles more than r²SCAN's do, so it probably exaggerates differences between layers. The slab's free faces can set its gap. The melt's height is fixed by an assumed volume for each oxide, which the added thickness mostly repeats.", "note": "This is one small glass. Its step scatters from glass to glass by 0.6 to 1.2 V, depending on the layer, so only the mean of many is a prediction. A state's shares are as the DFT code divides it among the atoms, and another division would give other shares.", "zero_of_the_shifts": "The blank only adds HfO₂ to HfO₂, which should shift nothing, yet its vacuum step lies 0.26 ± 0.05 V from that of the stack with no layer, for an unknown cause. So the zero of these shifts is unsure by about that much, and those from the blank were mostly more negative than the measured ones. This layer's mean shift is negative from the blank and positive from the stack with no layer, so the calculation doesn't show which way it moves a threshold.", "threshold_shift_of_all_cells_V": {"mean": -0.153, "standard_error": 0.076, "cells": 126, "mean_from_the_stack_with_no_layer": 0.111}, "r2SCAN": {"vacuum_step_hafnia_less_silica_eV": -2.592, "slab_gap_eV": 4.031, "highest_filled_state_shares": {"Si": 0.02, "O": 0.94, "Hf": 0.01, "B": 0.02, "In": 0.02}, "lowest_empty_state_shares": {"Si": 0.0, "O": 0.4, "Hf": 0.6, "B": 0.0, "In": 0.0}, "threshold_shift_V": 0.987, "largest_force_left_eV_per_angstrom": 0.105, "dopants": {"B": {"effective_coordination_number": 2.97, "oxygen_bond_angstrom": 1.37, "share_of_its_oxygens_on_Si": 0.25, "share_of_its_oxygens_on_Hf": 0.56}, "In": {"effective_coordination_number": 4.25, "oxygen_bond_angstrom": 2.098, "share_of_its_oxygens_on_Si": 0.33, "share_of_its_oxygens_on_Hf": 0.67}}, "Si_O_Si_bridges": 44, "oxygens_on_one_Si": 8, "O_O_bonds": 0}, "structure_from_the_learned_potentials": {"cell_angstrom": [10.5, 10.5, 29.0], "elements": "Si Si O O Si O O Si O Si Si Si O O O O Si Si O O O O Si O O O O O Si O Si O O O O O Si O Si O Si O O O O O O O O O Si O Si Si Si Si O Si O O O O O Si Si O O O O O O Si O Hf O Hf O O O O O O O O O Hf O Hf Hf O O O O O O Hf Hf O Hf Hf O O O O O O Hf Hf O Hf Hf Hf O O Hf O Hf O O Hf O Hf O O Hf Hf O Hf O O O O O O Hf O O O O Hf O Hf O O O O O O O B O O O In In B O O B O B B O B", "tags": "01100001000110100010110101011010010101101011100000010111000111101101010122212111112121121221121211112112222111212221222222221211222111221122111111111111111111111111", "positions_angstrom": [[4.136, 7.156, 6.478], [6.594, 10.163, 13.29], [7.43, 2.4, 11.089], [8.192, 3.64, 8.797], [0.783, 10.255, 6.13], [3.46, 0.611, 9.163], [5.888, 6.121, 8.697], [2.695, 6.492, 10.72], [10.328, 5.417, 8.075], [1.398, 2.364, 6.624], [1.23, 7.497, 6.05], [5.963, 7.141, 14.074], [8.15, 9.871, 12.962], [1.045, 3.868, 6.2], [2.494, 2.836, 10.056], [9.166, 0.664, 8.996], [3.33, 0.616, 7.555], [4.938, 7.411, 9.094], [5.931, 8.719, 13.645], [4.761, 0.127, 7.016], [5.801, 2.796, 13.275], [7.081, 6.353, 13.154], [5.347, 4.935, 7.675], [2.113, 0.186, 13.972], [4.253, 4.158, 8.584], [6.246, 6.906, 15.681], [7.31, 9.97, 7.232], [1.611, 6.147, 9.574], [9.696, 9.681, 13.306], [4.71, 5.647, 6.359], [8.46, 3.445, 10.409], [0.608, 2.029, 8.005], [0.932, 1.259, 5.495], [1.032, 0.7, 10.194], [3.703, 7.352, 8.037], [3.4, 5.048, 11.055], [5.804, 9.42, 7.3], [4.942, 2.843, 10.805], [8.526, 5.701, 12.708], [8.168, 1.87, 6.85], [10.432, 1.575, 9.414], [9.794, 10.191, 6.727], [6.5, 0.663, 14.561], [5.932, 0.496, 12.036], [1.675, 7.315, 11.716], [0.265, 6.257, 5.606], [1.03, 7.616, 7.679], [5.348, 8.243, 6.232], [2.071, 10.156, 7.149], [5.714, 8.797, 8.804], [7.937, 3.423, 7.223], [9.944, 2.774, 10.391], [8.584, 0.428, 7.474], [2.544, 1.242, 10.366], [3.801, 3.78, 10.12], [0.118, 7.767, 11.473], [6.418, 3.913, 7.046], [10.377, 4.962, 6.513], [2.784, 7.264, 5.622], [4.073, 7.382, 10.471], [10.466, 9.302, 11.94], [8.386, 4.77, 11.351], [9.212, 5.0, 13.987], [0.256, 6.779, 8.844], [6.001, 2.128, 11.803], [10.099, 8.391, 14.266], [2.973, 2.084, 6.926], [10.026, 7.682, 9.922], [0.846, 8.879, 5.279], [9.565, 6.857, 12.259], [8.918, 4.305, 6.268], [5.908, 2.167, 14.799], [3.585, 0.293, 23.657], [10.205, 7.29, 22.193], [6.071, 2.041, 21.893], [8.526, 5.506, 19.507], [6.069, 5.54, 21.9], [7.402, 7.307, 19.853], [7.349, 8.848, 17.877], [7.221, 5.644, 17.974], [4.651, 5.751, 17.953], [9.97, 5.454, 18.153], [0.82, 9.039, 21.901], [3.933, 4.715, 15.324], [0.818, 5.541, 21.906], [0.699, 7.278, 18.325], [2.554, 2.493, 17.637], [2.292, 2.041, 23.285], [6.01, 0.202, 18.349], [8.834, 3.789, 23.662], [8.794, 2.046, 21.697], [1.947, 5.663, 17.985], [7.463, 0.314, 19.684], [3.547, 2.048, 21.701], [7.485, 0.431, 16.945], [10.205, 3.791, 22.19], [3.394, 2.114, 19.48], [2.179, 7.314, 19.858], [0.838, 3.874, 18.187], [8.869, 1.96, 19.632], [6.07, 9.04, 21.898], [8.667, 9.099, 15.888], [9.835, 3.77, 20.034], [3.546, 9.039, 21.704], [3.583, 3.79, 23.659], [8.792, 5.54, 21.705], [2.291, 5.539, 23.29], [3.314, 9.056, 19.529], [2.202, 5.98, 14.259], [8.62, 8.995, 19.65], [2.291, 9.039, 23.288], [0.775, 0.159, 18.046], [8.834, 0.293, 23.652], [8.832, 7.29, 23.663], [7.54, 9.039, 23.286], [9.921, 7.263, 19.993], [10.208, 0.291, 22.184], [6.392, 3.789, 23.711], [3.542, 5.54, 21.703], [7.542, 2.041, 23.282], [3.582, 7.29, 23.658], [4.958, 0.291, 22.187], [6.395, 0.292, 23.711], [1.142, 3.789, 23.717], [3.325, 5.647, 19.495], [7.54, 5.539, 23.288], [4.813, 9.073, 18.092], [5.984, 7.246, 18.359], [1.145, 0.292, 23.711], [1.142, 7.292, 23.721], [6.392, 7.291, 23.714], [0.972, 3.922, 16.136], [2.218, 0.451, 19.469], [10.342, 7.277, 16.284], [4.954, 3.79, 22.186], [8.794, 9.037, 21.703], [4.913, 3.806, 20.006], [4.709, 7.312, 20.01], [0.82, 2.042, 21.898], [4.955, 7.288, 22.187], [4.664, 0.298, 20.021], [2.811, 3.026, 15.58], [7.267, 3.381, 19.437], [2.258, 3.814, 19.772], [5.382, 2.199, 18.454], [10.248, 2.025, 18.156], [4.48, 1.962, 15.559], [9.98, 0.263, 20.072], [4.474, 6.513, 13.82], [3.504, 5.772, 14.462], [2.387, 2.488, 13.712], [1.064, 0.459, 16.105], [1.972, 8.92, 17.967], [0.36, 5.577, 14.991], [5.956, 4.934, 16.319], [7.889, 9.652, 16.832], [9.979, 9.109, 18.18], [6.75, 3.206, 15.704], [9.694, 8.246, 15.548], [10.276, 0.466, 14.098], [2.49, 1.238, 13.162], [0.99, 0.367, 14.756], [2.98, 0.968, 11.9], [5.93, 3.173, 19.288]]}, "structure_after_r2SCAN": {"cell_angstrom": [10.5, 10.5, 29.0], "elements": "Si Si O O Si O O Si O Si Si Si O O O O Si Si O O O O Si O O O O O Si O Si O O O O O Si O Si O Si O O O O O O O O O Si O Si Si Si Si O Si O O O O O Si Si O O O O O O Si O Hf O Hf O O O O O O O O O Hf O Hf Hf O O O O O O Hf Hf O Hf Hf O O O O O O Hf Hf O Hf Hf Hf O O Hf O Hf O O Hf O Hf O O Hf Hf O Hf O O O O O O Hf O O O O Hf O Hf O O O O O O O B O O O In In B O O B O B B O B", "tags": "01100001000110100010110101011010010101101011100000010111000111101101010122212111112121121221121211112112222111212221222222221211222111221122111111111111111111111111", "positions_angstrom": [[4.136, 7.156, 6.478], [6.68, 10.15, 13.234], [7.475, 2.4, 11.076], [8.192, 3.64, 8.797], [0.783, 10.255, 6.13], [3.46, 0.611, 9.163], [5.888, 6.121, 8.697], [2.705, 6.501, 10.719], [10.328, 5.417, 8.075], [1.398, 2.364, 6.624], [1.23, 7.497, 6.05], [6.05, 7.154, 14.021], [8.239, 9.861, 12.945], [1.045, 3.868, 6.2], [2.515, 2.835, 10.087], [9.166, 0.664, 8.996], [3.33, 0.616, 7.555], [4.938, 7.411, 9.094], [6.001, 8.714, 13.572], [4.761, 0.127, 7.016], [5.867, 2.76, 13.253], [7.174, 6.351, 13.142], [5.347, 4.935, 7.675], [2.172, 0.02, 13.79], [4.253, 4.158, 8.584], [6.329, 6.947, 15.639], [7.31, 9.97, 7.232], [1.61, 6.15, 9.586], [9.808, 9.733, 13.203], [4.71, 5.647, 6.359], [8.493, 3.448, 10.389], [0.608, 2.029, 8.005], [0.932, 1.259, 5.495], [1.04, 0.714, 10.206], [3.703, 7.352, 8.037], [3.408, 5.055, 11.055], [5.804, 9.42, 7.3], [4.979, 2.87, 10.807], [8.6, 5.689, 12.669], [8.168, 1.87, 6.85], [10.439, 1.57, 9.407], [9.794, 10.191, 6.727], [6.595, 0.608, 14.542], [6.005, 0.489, 12.005], [1.7, 7.364, 11.694], [0.265, 6.257, 5.606], [1.03, 7.616, 7.679], [5.348, 8.243, 6.232], [2.071, 10.156, 7.149], [5.714, 8.797, 8.804], [7.937, 3.423, 7.223], [9.97, 2.778, 10.385], [8.584, 0.428, 7.474], [2.558, 1.236, 10.343], [3.817, 3.787, 10.122], [0.142, 7.784, 11.428], [6.418, 3.913, 7.046], [10.377, 4.962, 6.513], [2.784, 7.264, 5.622], [4.083, 7.386, 10.473], [10.472, 9.346, 11.793], [8.419, 4.783, 11.317], [9.288, 4.959, 13.935], [0.256, 6.779, 8.844], [6.044, 2.123, 11.764], [10.362, 8.451, 14.109], [2.973, 2.084, 6.926], [9.99, 7.654, 9.91], [0.846, 8.879, 5.279], [9.638, 6.854, 12.26], [8.918, 4.305, 6.268], [6.019, 2.121, 14.755], [3.862, 0.337, 23.433], [10.482, 7.335, 21.97], [6.348, 2.086, 21.67], [8.757, 5.536, 19.279], [6.345, 5.584, 21.677], [7.664, 7.344, 19.6], [7.582, 8.916, 17.668], [7.449, 5.633, 17.764], [4.879, 5.758, 17.765], [10.206, 5.506, 17.958], [1.096, 9.083, 21.677], [4.088, 4.621, 15.178], [1.094, 5.586, 21.683], [0.964, 7.326, 18.121], [2.742, 2.493, 17.509], [2.569, 2.086, 23.062], [6.28, 0.246, 18.106], [9.11, 3.834, 23.438], [9.071, 2.09, 21.474], [2.181, 5.692, 17.812], [7.698, 0.347, 19.499], [3.824, 2.092, 21.478], [7.915, 0.52, 16.843], [10.481, 3.835, 21.966], [3.657, 2.153, 19.288], [2.445, 7.375, 19.646], [1.062, 3.912, 18.05], [9.102, 1.982, 19.404], [6.346, 9.084, 21.674], [8.913, 9.092, 15.718], [10.098, 3.803, 19.818], [3.822, 9.083, 21.481], [3.86, 3.835, 23.436], [9.068, 5.584, 21.481], [2.568, 5.584, 23.066], [3.589, 9.104, 19.299], [2.336, 5.785, 14.04], [8.87, 9.033, 19.431], [2.567, 9.084, 23.065], [1.042, 0.223, 17.876], [9.11, 0.338, 23.428], [9.109, 7.335, 23.44], [7.816, 9.083, 23.062], [10.188, 7.324, 19.782], [10.484, 0.335, 21.961], [6.669, 3.834, 23.487], [3.819, 5.584, 21.48], [7.818, 2.086, 23.058], [3.859, 7.334, 23.434], [5.234, 0.336, 21.963], [6.671, 0.337, 23.487], [1.419, 3.833, 23.493], [3.574, 5.691, 19.298], [7.816, 5.584, 23.064], [5.07, 9.131, 17.861], [6.239, 7.273, 18.088], [1.421, 0.336, 23.488], [1.419, 7.337, 23.497], [6.668, 7.336, 23.49], [1.151, 3.913, 16.004], [2.492, 0.48, 19.302], [10.598, 7.283, 16.099], [5.231, 3.835, 21.962], [9.07, 9.081, 21.479], [5.185, 3.854, 19.803], [4.981, 7.358, 19.776], [1.096, 2.087, 21.674], [5.231, 7.333, 21.964], [4.953, 0.334, 19.795], [2.924, 2.942, 15.447], [7.527, 3.419, 19.246], [2.524, 3.854, 19.608], [5.645, 2.248, 18.255], [10.493, 2.064, 17.975], [4.612, 1.891, 15.542], [10.244, 0.304, 19.854], [4.591, 6.484, 13.758], [3.638, 5.662, 14.315], [2.506, 2.328, 13.624], [1.316, 0.615, 15.934], [2.22, 8.98, 17.759], [0.494, 5.518, 14.83], [6.099, 4.908, 16.151], [8.216, 9.718, 16.674], [10.222, 9.176, 17.956], [6.896, 3.146, 15.645], [9.953, 8.26, 15.377], [10.382, 0.509, 14.018], [2.613, 1.086, 13.05], [1.121, 0.378, 14.613], [3.118, 0.87, 11.804], [6.193, 3.216, 19.086]]}, "run_times": ["melt and quench of 2 cells with the learned potential PET-MAD, 64 runs (164 atoms): 2,029 to 5,369 s each on 4 vCPUs (AMD EPYC, Intel Xeon).", "r²SCAN relaxation, 127 runs (164 atoms): 110 to 740 s each on 16 vCPUs (AMD EPYC, Intel Xeon).", "HSE06 single point, 4 runs (164 atoms): 589 to 679 s each on 16 vCPUs (AMD EPYC)."]}